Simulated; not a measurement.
{"formula": "LiH", "space_group": "Fm-3m", "property": "band gap", "method": {"name": "HSE06, without phonons or spin–orbit coupling, but for the values that name the coupling", "program": "dft", "known_error": "In our tests on 150 semiconductors to which it gave 1 to 4 eV, HSE06 missed the measured gap by 0.3 eV on average, and was up to about 1 eV too narrow in ionic ones."}, "caution": "The crystal's structure or ground state is in some doubt; see the notes after the results.", "values": {"band_gap_eV": 3.97, "gap_type": "direct", "valence_top_at": "X", "conduction_bottom_at": "X", "least_direct_gap_eV": 3.97, "band_gap_with_spin_orbit_eV": 3.97}, "structure": {"cell": {"a": 4.005}, "sites": [["Li", "4a", 0, 0, 0], ["H", "4b", 0.5, 0.5, 0.5]], "relaxed_in": "r²SCAN", "starting_structure": "a measured one, of the deuterated compound, from the Crystallography Open Database"}, "ground_state": {"method": "r²SCAN", "program": "dft", "energy_above_hull_meV_per_atom": 0, "band_gap_eV": 3.63, "magnetic_order": "none"}, "notes_on_the_results": {"notes": ["Spin–orbit coupling doesn't change the gap in r²SCAN on this structure, and so is taken not to change HSE06's.", "The remaining notes are on the crystal's structure and ground state.", "Its volume ends 5% smaller than in the measured structure from which it began, which is beyond the usual error."]}, "run_times": {"this_property": ["HSE06 single point with band energies (2 atoms, 7×7×7 k-mesh, bands at 2 k-points): 4 s on 16 vCPUs (AMD EPYC).", "r²SCAN+SOC single point with band energies (2 atoms, 8×8×8 k-mesh, with a search for the band edges over many further k-points): 3 s on 4 vCPUs (AMD EPYC).", "Together these used 76 vCPU-seconds.", "Of these, the runs added for a study of the band edges with spin–orbit coupling (methods run: r²SCAN+SOC) used 12 vCPU-seconds.", "A calculation may also rest on runs that weren't added for it."]}}